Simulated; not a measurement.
{"formula": "KRhO2", "space_group": "R-3m", "property": "refractive index and optical absorption", "method": {"name": "r²SCAN by independent particles, moved to HSE06's gap, without excitons, local fields, phonons or spin–orbit coupling", "program": "dft", "known_error": "In our tests on 54 crystals with direct gaps over 1.2 eV, it missed the refractive index measured below the gap by 3% on average, while Abbe numbers were about a quarter too high, and absorption near the edge was often only half the measured."}, "notes": ["If this gap lies between the filled and the empty d levels of Rh, excitations within that shell can absorb light far below it.", "The onsets share the error of HSE06's gap. In our tests on 13 compounds of Ru, Rh or Os without moments, to which it gave under 2.3 eV, HSE06's gap was always wider than the measured one, by 0.35 eV on average.", "Coordinates of k are in the reciprocal axes of the conventional cell.", "The remaining notes are on the crystal's structure and ground state.", "In our tests on compounds of Rh, Ir, Pd, Pt or Au with oxygen or a halogen, the gap in r²SCAN was typically 30 to 50% narrower than HSE06's, which may itself be too wide."], "caution": "The crystal's structure or ground state is in some doubt; see the notes after the results.", "structure": {"cell": {"a": 3.194, "c": 17.071}, "sites": [["K", "3a", 0, 0, 0], ["Rh", "3b", 0, 0, 0.5], ["O", "6c", 0, 0, 0.2233]], "relaxed_in": "r²SCAN", "starting_structure": "a calculated one from the Alexandria database"}, "values": {"refractive_index_at_long_wavelengths": 2.29, "electronic_permittivity": 5.24, "refractive_index_at_589_nm": 2.39, "refractive_index_at_589_nm_by_polarisation": {"across c": 2.52, "along c": 2.11}, "birefringence_at_long_wavelengths": 0.338, "birefringence_at_589_nm": 0.411, "abbe_number": 16, "onset_of_direct_absorption_at_1_per_μm_eV": 3.56, "onset_above_band_gap_eV": 0.29, "onset_of_direct_absorption_at_10_per_μm_eV": 3.75, "direct_absorption_at_589_nm_per_μm": 0, "efficiency_of_an_ideal_solar_cell_0.5_μm_thick_by_direct_absorption_percent": 0.9}, "ground_state": {"method": "r²SCAN", "program": "dft", "energy_above_hull_meV_per_atom": 0, "magnetic_order": "none"}, "notes_on_the_results": {"notes": ["Every transition is moved up by 1.48 eV, which makes the least direct gap 3.55 eV, as in HSE06. The band gap in HSE06 is 3.27 eV, and without phonons nothing is absorbed between the two.", "The transition across r²SCAN's least direct gap, at a point near k = (0.25, 0, 0.89), is weak: its Kane energy 2|p|²/m is 0.11 eV, as a mean over polarisations (0.13 across c and 0.07 along c). The first transition at that point whose mean Kane energy is 1 eV or more lies 2.27 eV higher.", "The polarisations' onsets lie close together: their spread, from where one reaches 1 per μm to where all do, is 0.01 eV.", "Up to 11 eV, the mean ε₂, smoothed by 0.1 eV, has 6 peaks, of which the lowest in energy and the most prominent are 4.7 at 3.9 eV, 5.4 at 4.5 eV, 7.2 at 6.3 eV and 8.8 at 7.2 eV.", "The remaining notes are on the crystal's structure and ground state.", "Learned potentials relaxed some other structures of this formula and put them higher, and DFT didn't calculate them, so one may still be lower."]}, "run_times": {"this_property": ["HSE06 single point with band energies (4 atoms, 196 k-points, bands at 8 k-points): 9 s on 16 vCPUs (AMD EPYC).", "r²SCAN single point with independent-particle optics (4 atoms, 432 k-points, 37 bands, k·p interpolation between the k-points): 16 s on 4 vCPUs (Intel Xeon).", "r²SCAN single point with independent-particle optics (4 atoms, 432 k-points, 1 k-point for the optics, 12 empty bands): 4 s on 4 vCPUs (AMD EPYC).", "Together these used 3.7 vCPU-minutes."]}}